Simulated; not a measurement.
{"formula": "Sn3BiAs4", "space_group": "Cmmm", "property": "electric field gradients and quadrupole couplings", "method": {"name": "r²SCAN+rVV10", "program": "dft", "known_error": "In our tests on 74 crystals, 83 quadrupole couplings of various elements lay typically 10% from the measured ones, and within 25% four times in five, though small ones can be far off."}, "notes": ["Spin–orbit coupling is left out, which can move the gradients at and beside Sn and Bi. In our tests it moved some heavy elements' by next to nothing, and Bi's in Bi₂Se₃ by over half."], "caution": "Some of these results are doubtful; see the notes after them.", "values": {"sites": null}, "structure": {"cell": {"a": 8.199, "b": 11.564, "c": 4.089}, "sites": [["Sn", "2a", 0, 0, 0], ["Sn", "4f", 0.25, 0.25, 0.5], ["Bi", "2b", 0.5, 0, 0], ["As", "4h", 0.241, 0, 0.5], ["As", "4i", 0, 0.2458, 0]], "relaxed_in": "r²SCAN+rVV10", "starting_structure": "a calculated one from the Alexandria database"}, "ground_state": {"method": "r²SCAN+rVV10", "program": "dft", "energy_above_hull_meV_per_atom": 29, "magnetic_order": "none"}, "notes_on_the_results": {"notes": ["The gradients are for atoms at rest. Vzz is the tensor's principal value of largest size, in 10²¹ V/m², and η its asymmetry. C_Q is the size of eQVzz/h, for ²⁰⁹Bi, which has spin 9/2 and Q = −422 mb (arXiv:2503.19488). A site's number counts its element's sites in the structure's order. None is given as a value, since a gradient at Bi didn't settle.", "The gradient at Bi didn't settle, since its Vzz of about −0.57 changes by 0.53 on a coarser mesh of k-points.", "Vzz at other sites: Sn1 +0.51, Sn2 −0.87 (with η = 0.82, so of unsure sign), As1 +0.39, As2 −0.36. Vzz at Sn and As is unsure, since it changes much with the k-points.", "At another element's site that isn't called unsure, a coarser mesh of k-points may change the gradient by up to a quarter, or by 0.04 × 10²¹ V/m² where it is small."]}, "run_times": {"this_property": ["r²SCAN+rVV10 single point with electric field gradients, 2 runs (8 atoms, 800 eV cutoff): 40 s (960 k-points) and 55 s (2,000 k-points) on 16 vCPUs (AMD EPYC)."]}}